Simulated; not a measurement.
{"formula": "TiMo5", "space_group": "C2/m", "property": "orbital make-up of the electronic states", "method": {"name": "r²SCAN, with Löwdin's projections of the states", "program": "our DFT code", "known_error": "In our tests on 61 crystals, our DFT code and VASP agreed within 0.05 eV on a centre and 1 point on a share nine times in ten, but another choice of orbitals often changes a share by 10 to 60% of itself, and typically moves a centre by 0.1 eV, or by 0.3 for an early metal's d and 0.7 for a metal's p."}, "notes": ["Our DFT code projects the states on free atoms' orbitals, made orthogonal by Löwdin's method, and our own script averages over energy, so counts and shares are approximate.", "A shell's centre is the mean energy of the middle 80% of its filled states, over all its element's atoms, and its marks are the means around their 10% and 90% points. Its count includes its share of the bonds, so a formally empty shell has one too.", "Energies are from the Fermi level, and states are counted down to −17 eV. A shell may have gaps between its marks, so its centre is a mean and needn't be a level. Weight in a distant band can pull a mark far out, and the centre too.", "Densities of states are of both spins, and are converged to about 5%, except beside narrow peaks and in dips. Those at the Fermi level are averaged over about 0.1 eV, so beside a steep edge they take in its tail.", "The rest of the states lies in shells that aren't named, such as most elements' outer s, or in no orbital, as between the atoms. Most metals' empty p shells aren't projected on, so their neighbours' counts and shares take in part of that weight."], "structure": {"cell": {"a": 9.446, "b": 4.453, "c": 5.432, "beta": 125.01}, "sites": [["Ti", "2a", 0, 0, 0], ["Mo", "2c", 0, 0, 0.5], ["Mo", "4i", 0.3295, 0, 0.6612], ["Mo", "4i", 0.3367, 0, 0.1649]], "relaxed_in": "r²SCAN", "starting_structure": "a calculated one from the Open Quantum Materials Database"}, "values": {"filled_shells": {"Ti 3d": {"electrons_per_atom": 2.8, "centre_eV": -1.8, "lower_mark_eV": -3.9, "upper_mark_eV": -0.4}, "Mo 4d": {"electrons_per_atom": 5.2, "centre_eV": -2.52, "lower_mark_eV": -4.2, "upper_mark_eV": -0.8}}, "states_at_the_fermi_level_per_eV_per_atom": 0.53, "mean_states_per_eV_per_atom_in_ranges_from_the_fermi_level": {"−1.5 to 0 eV": 1.0, "−0.3 to 0 eV": 0.59, "0 to 0.3 eV": 0.48, "0 to 1.5 eV": 0.68}, "shares_at_the_fermi_level_percent": {"Mo 4d": 62, "Ti 3d": 20, "the rest": 18}, "states_at_the_fermi_level_per_eV_per_atom_of_its_element": {"Ti 3d": 0.63, "Mo 4d": 0.4}}, "ground_state": {"method": "r²SCAN", "program": "our DFT code", "energy_above_hull_meV_per_atom": 2, "magnetic_order": "none"}, "notes_on_the_results": {"notes": ["Within 1.5 eV of the Fermi level the density of states, per eV and atom and averaged over about 0.1 eV, is highest (1.44) at −1.45 eV. Within 1.5 eV of the Fermi level it is lowest (0.47) at +0.15 eV."]}, "run_times": {"this_property": ["Our DFT code, r²SCAN single point with density of states (6 atoms, 10×10×10 k-mesh, 19×19×19 k-mesh for the density of states): 40 s on 16 vCPUs (AMD EPYC)."]}}